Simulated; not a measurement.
{"material": "Pm-3m TmAu(100) on P4/mmm CoPt(001)", "family": "joints between two conductors", "design": {"substrate": "CoPt", "film": "TmAu", "fit": 1}, "method": "One abrupt interface between two stoichiometric slabs in vacuum, at 0 K, with the film strained to the substrate. Indices are on the axes of each space group's standard setting. Each crystal was relaxed beforehand in r²SCAN+rVV10 in VASP. The learned potential PET-MAD ranked its faces and endings, and with D3 chose the arrangement, and but for magnetic metals and some other magnets set the film's thinning and inner displacements and each slab's far face, which DFT holds as they are. r²SCAN+rVV10 in our DFT code (PAW, 480 eV, dipole correction) relaxed up to 6 Å on each side of the interface, and the same atoms of each slab alone, for up to three pairs of endings. The values are those of the pair with the highest work of separation less the cost of its two cuts, which is the potential's less what the bare slabs gain in DFT.", "check_against_measurements": {"summary": "The works were compared with published values for 30 pairs. The 6 pairs of solid elements, whose values rest on estimated surface energies, were 0.27 J/m² off (root mean square), but the 24 of a metal on a carbide, nitride or boride, mostly measured as liquid drops and then raised by 28% (the median by which the solid metals' calculated surface energies exceed their liquids' measured surface tensions), were 1.3 J/m² too high on average, and their differences hardly beat predicting none (1.15 against 1.26 J/m²). The work functions of 41 faces, nearly all of elements, were 0.31 eV off, and 0.11 eV too low on average. Works between other compounds, and the distance, are unchecked. About a fifth of the library was added after this comparison: most of its magnets, ordered alloys and semimetals, every crystal of over 24 atoms, and those with Pr, Nd or a noble gas.", "properties": {"work of separation": {"bar": "missed, with an error in a change of 1.18 J/m², against a bar of 0.45 and 1.44 for predicting no change", "least_change_taken_as_resolved": "1.45 J/m²"}, "contact potential": {"bar": "missed, with an error in a change of 0.41 eV, against a bar of 0.30 and 0.82 for predicting no change", "least_change_taken_as_resolved": "0.45 eV"}}}, "known_limit": "Where our DFT code holds a lanthanide's 4f shell in the core, it uses pslibrary's PAW files with an added f projector. That projector was set by agreement with VASP, so a repeat in VASP isn't wholly independent.", "warnings": ["The 4f electrons of Tm are held in the core, as for a trivalent atom, by pslibrary's PAW files with an added f projector that was set by agreement with VASP.", "Nothing tests how far the two crystals would react in time, or whether this interface could be grown. Other faces, endings or oxygen contents can give very different values."], "substrate": {"formula": "CoPt", "space_group": "P4/mmm", "lattice_lengths_A": [2.672, 2.672, 3.711], "face": "(001)", "cells_in_the_ending": 1, "outer_planes_before_relaxing": "Pt, Co at 1.9 Å", "on_the_relaxed_bare_face": "each element's outermost atom lies at a depth of 0.0 Å for Pt and 1.8 Å for Co", "bare_work_function_eV": 5.21}, "film": {"formula": "TmAu", "space_group": "Pm-3m", "lattice_lengths_A": [3.51, 3.51, 3.51], "face": "(100)", "cells_in_the_ending": 1, "outer_planes_before_relaxing": "Tm, Au at 1.8 Å", "on_the_relaxed_bare_face": "each element's outermost atom lies at a depth of 0.0 Å for Tm and 1.4 Å for Au", "note": "The lattice lengths are the unstrained crystal's, and the bare levels the strained film's.", "bare_work_function_eV": 3.42}, "fit": "5 cells of TmAu(100) on 9 of CoPt(001), with [02-1] along [100], in 64.3 Å² and 112 atoms; the film is strained by +2.1% and +2.1% in the plane and −2.4% along its normal", "values": {"work_of_separation_J_per_m2": 4.35, "shortest_distance_across_A": 2.56, "contact_potential_eV": -1.79}, "standard_errors": {}, "definitions": {"work_of_separation_J_per_m2": "The energy to part the interface into two relaxed slabs, with the film still strained.", "shortest_distance_across_A": "The shortest distance between an atom of the substrate and one of the film.", "contact_potential_eV": "The film's work function less the substrate's, on the bare faces that join."}, "search": ["the learned potential PET-MAD, with D3's dispersion, relaxed 32 placings of 4 pairs of endings, and has a work of separation of 4.71 J/m² for this one", "CoPt ends, before relaxing and in one cell of its face, in Pt, Co at 1.9 Å", "TmAu ends, before relaxing and in one cell of its face, in Tm, Au at 1.8 Å", "the potential has no spin, and was given Ni in place of Co and Y in place of Tm", "in the search, ferromagnetic CoPt kept its bulk's structure throughout"], "other_endings": ["in the same DFT with CoPt ending in Co, Pt at 1.9 Å, which ranks 1.14 J/m² behind: contact potential −1.02 eV and work of separation 3.25 J/m², with a bare work function of 4.44 eV for CoPt and Tm–Co nearest across (its joined cell's furthest atom, of Tm, moved 0.25 Å)", "in the same DFT with CoPt ending in Co, Pt at 1.9 Å and TmAu ending in Au, Tm at 1.8 Å, which ranks 1.45 J/m² behind: contact potential +0.10 eV and work of separation 2.98 J/m², with a bare work function of 4.44 eV for CoPt, a bare work function of 4.54 eV for TmAu and Au–Co nearest across (its joined cell's furthest atom, of Tm, moved 0.65 Å)"], "bonding": "shortest distance across 2.56 Å (Tm–Pt, the film's atom first); contacts within 1.17 times their covalent radii and 0.7 Å of both atoms' shortest: Tm–Pt 26.5 per nm² at 2.56–3.16 Å", "structure": {"cell_A": [[8.016, 0.0, 0.0], [0.0, 8.016, 0.0], [0.0, 0.0, 40.96]], "symbols": "Co Pt Co Pt Co Pt Co Pt Co Pt Co Pt Co Pt Co Pt Co Pt Co Pt Co Pt Co Pt Co Pt Co Pt Co Pt Co Pt Co Pt Co Pt Co Pt Co Pt Co Pt Co Pt Co Pt Co Pt Co Pt Co Pt Co Pt Co Pt Co Pt Co Pt Co Pt Co Pt Co Pt Co Pt Co Pt Co Pt Au Tm Au Tm Au Tm Au Tm Au Tm Au Tm Au Tm Au Tm Au Tm Au Tm Au Tm Au Tm Au Tm Au Tm Au Tm Au Tm Au Tm Au Tm Au Tm Au Tm", "substrate_atoms": 72, "positions_from_the_learned_potential_A": [[0.0, 0.0, 6.73], [1.34, 1.34, 8.58], [0.0, 0.0, 10.44], [1.34, 1.34, 12.29], [0.0, 0.0, 14.15], [1.34, 1.34, 16.0], [0.0, 0.0, 17.86], [1.34, 1.34, 19.72], [0.0, 2.67, 6.73], [1.34, 4.01, 8.58], [0.0, 2.67, 10.44], [1.34, 4.01, 12.29], [0.0, 2.67, 14.15], [1.34, 4.01, 16.0], [0.0, 2.67, 17.86], [1.34, 4.01, 19.72], [0.0, 5.34, 6.73], [1.34, 6.68, 8.58], [0.0, 5.34, 10.44], [1.34, 6.68, 12.29], [0.0, 5.34, 14.15], [1.34, 6.68, 16.0], [0.0, 5.34, 17.86], [1.34, 6.68, 19.72], [2.67, 0.0, 6.73], [4.01, 1.34, 8.58], [2.67, 0.0, 10.44], [4.01, 1.34, 12.29], [2.67, 0.0, 14.15], [4.01, 1.34, 16.0], [2.67, 0.0, 17.86], [4.01, 1.34, 19.72], [2.67, 2.67, 6.73], [4.01, 4.01, 8.58], [2.67, 2.67, 10.44], [4.01, 4.01, 12.29], [2.67, 2.67, 14.15], [4.01, 4.01, 16.0], [2.67, 2.67, 17.86], [4.01, 4.01, 19.72], [2.67, 5.34, 6.73], [4.01, 6.68, 8.58], [2.67, 5.34, 10.44], [4.01, 6.68, 12.29], [2.67, 5.34, 14.15], [4.01, 6.68, 16.0], [2.67, 5.34, 17.86], [4.01, 6.68, 19.72], [5.34, 0.0, 6.73], [6.68, 1.34, 8.58], [5.34, 0.0, 10.44], [6.68, 1.34, 12.29], [5.34, 0.0, 14.15], [6.68, 1.34, 16.0], [5.34, 0.0, 17.86], [6.68, 1.34, 19.72], [5.34, 2.67, 6.73], [6.68, 4.01, 8.58], [5.34, 2.67, 10.44], [6.68, 4.01, 12.29], [5.34, 2.67, 14.15], [6.68, 4.01, 16.0], [5.34, 2.67, 17.86], [6.68, 4.01, 19.72], [5.34, 5.34, 6.73], [6.68, 6.68, 8.58], [5.34, 5.34, 10.44], [6.68, 6.68, 12.29], [5.34, 5.34, 14.15], [6.68, 6.68, 16.0], [5.34, 5.34, 17.86], [6.68, 6.68, 19.72], [7.47, 1.07, 34.23], [0.25, 3.47, 32.7], [7.47, 1.08, 30.86], [0.26, 3.48, 29.12], [7.48, 1.07, 27.4], [0.27, 3.47, 25.56], [7.49, 1.01, 23.92], [0.21, 3.11, 21.91], [1.05, 5.88, 34.23], [1.86, 0.27, 32.7], [1.06, 5.89, 30.86], [1.86, 0.27, 29.12], [1.06, 5.88, 27.4], [1.87, 0.27, 25.56], [0.99, 5.88, 23.93], [2.23, 0.23, 21.91], [4.26, 7.48, 34.23], [5.06, 1.87, 32.7], [4.27, 7.49, 30.86], [5.07, 1.88, 29.12], [4.27, 7.49, 27.4], [5.08, 1.88, 25.55], [4.32, 7.5, 23.94], [5.11, 2.25, 21.91], [5.86, 4.28, 34.23], [6.67, 6.68, 32.7], [5.87, 4.28, 30.86], [6.67, 6.69, 29.12], [5.87, 4.28, 27.4], [6.67, 6.69, 25.66], [5.88, 4.34, 23.94], [6.65, 6.69, 22.2], [2.66, 2.67, 34.23], [3.46, 5.08, 32.7], [2.66, 2.68, 30.86], [3.47, 5.08, 29.12], [2.67, 2.68, 27.4], [3.46, 5.08, 25.55], [2.67, 2.67, 23.84], [3.08, 5.12, 21.9]], "relaxed_positions_A": [[0.0, 0.0, 6.73], [1.34, 1.34, 8.58], [0.0, 0.0, 10.44], [1.34, 1.34, 12.29], [0.0, 0.0, 14.15], [1.34, 1.35, 16.01], [0.07, 0.06, 17.85], [1.28, 1.41, 19.69], [0.0, 2.67, 6.73], [1.34, 4.01, 8.58], [0.0, 2.67, 10.44], [1.34, 4.01, 12.29], [0.0, 2.67, 14.15], [1.35, 4.01, 16.01], [-0.06, 2.72, 17.89], [1.41, 4.07, 19.69], [0.0, 5.34, 6.73], [1.34, 6.68, 8.58], [0.0, 5.34, 10.44], [1.34, 6.68, 12.29], [0.0, 5.34, 14.15], [1.34, 6.68, 15.99], [0.06, 5.28, 17.85], [1.3, 6.7, 19.84], [2.67, 0.0, 6.73], [4.01, 1.34, 8.58], [2.67, 0.0, 10.44], [4.01, 1.34, 12.29], [2.67, 0.0, 14.15], [4.0, 1.34, 16.01], [2.63, -0.06, 17.89], [3.94, 1.28, 19.69], [2.67, 2.67, 6.73], [4.01, 4.01, 8.58], [2.67, 2.67, 10.44], [4.01, 4.01, 12.29], [2.67, 2.67, 14.15], [4.01, 4.0, 16.01], [2.67, 2.67, 17.88], [4.07, 3.94, 19.69], [2.67, 5.34, 6.73], [4.01, 6.68, 8.58], [2.67, 5.34, 10.44], [4.01, 6.68, 12.29], [2.67, 5.34, 14.15], [4.01, 6.68, 15.99], [2.72, 5.41, 17.89], [4.05, 6.67, 19.85], [5.34, 0.0, 6.73], [6.68, 1.34, 8.58], [5.34, 0.0, 10.44], [6.68, 1.34, 12.29], [5.34, 0.0, 14.15], [6.68, 1.34, 15.99], [5.29, 0.07, 17.85], [6.66, 1.3, 19.85], [5.34, 2.67, 6.73], [6.68, 4.01, 8.58], [5.34, 2.67, 10.44], [6.68, 4.01, 12.29], [5.34, 2.67, 14.15], [6.68, 4.01, 15.99], [5.41, 2.63, 17.89], [6.7, 4.05, 19.84], [5.34, 5.34, 6.73], [6.68, 6.68, 8.58], [5.34, 5.34, 10.44], [6.68, 6.68, 12.29], [5.34, 5.34, 14.15], [6.68, 6.68, 16.04], [5.28, 5.29, 17.85], [6.68, 6.68, 19.36], [7.47, 1.07, 34.03], [0.26, 3.47, 32.5], [7.48, 1.08, 30.66], [0.27, 3.48, 28.92], [7.48, 1.08, 27.2], [0.26, 3.47, 25.41], [7.47, 0.96, 23.81], [0.24, 3.1, 21.89], [1.06, 5.88, 34.03], [1.86, 0.27, 32.5], [1.07, 5.89, 30.66], [1.87, 0.27, 28.92], [1.07, 5.88, 27.2], [1.88, 0.27, 25.41], [0.95, 5.9, 23.81], [2.25, 0.25, 21.89], [4.27, 7.48, 34.03], [5.07, 1.87, 32.5], [4.27, 7.49, 30.66], [5.08, 1.88, 28.92], [4.27, 7.49, 27.2], [5.08, 1.89, 25.41], [4.38, 7.47, 23.82], [5.1, 2.26, 21.89], [5.87, 4.28, 34.03], [6.67, 6.68, 32.5], [5.88, 4.28, 30.66], [6.68, 6.69, 28.92], [5.88, 4.28, 27.2], [6.68, 6.69, 25.49], [5.9, 4.39, 23.82], [6.67, 6.69, 21.92], [2.66, 2.67, 34.03], [3.47, 5.08, 32.5], [2.67, 2.68, 30.66], [3.47, 5.08, 28.92], [2.67, 2.68, 27.2], [3.46, 5.09, 25.41], [2.67, 2.68, 23.81], [3.09, 5.1, 21.89]], "largest_force_eV_per_A": 0.062}, "run_times": ["structure search with the learned potential PET-MAD and D3 (112 atoms): 164 s on 16 vCPUs (Intel Xeon).", "r²SCAN+rVV10 relaxation of a slab in our DFT code, 7 runs (40 to 112 atoms): 39 to 1,726 s each on 16 vCPUs (AMD EPYC, Intel Xeon).", "r²SCAN+rVV10 single point of a slab in our DFT code, 3 runs (112 atoms): 507 to 1,234 s each on 60 vCPUs (AMD EPYC, Intel Xeon).", "r²SCAN+rVV10 single point of a slab in our DFT code, 4 runs (40 to 72 atoms): 25 to 126 s each on 16 vCPUs (AMD EPYC, Intel Xeon)."]}